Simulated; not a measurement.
{"formula": "MoFeAs", "space_group": "Pnma", "property": "altermagnetism and spin splitting", "method": {"name": "r²SCAN", "program": "dft", "known_error": "Its classing of a given order agreed with a second analysis for all 137 antiferromagnets in our tests, so it is as sure as the calculated order and structure."}, "notes": ["In the calculated order, spins are opposed in all of the Fe–Fe pairs at 2.72 Å and in none at 3.91 Å. The real crystal's pattern can be another.", "The remaining notes are on the crystal's structure and ground state.", "r²SCAN puts the magnetic metals Cr, Fe and Co too low in energy beside many of their compounds, so one that has been made can seem unstable, most of all where that element is among its competing phases.", "r²SCAN can give a metal moments that are too large, or that the real one lacks, and can choose the wrong order."], "structure": {"cell": {"a": 6.019, "b": 3.913, "c": 6.92}, "sites": [["Mo", "4c", 0.0158, 0.25, 0.1864], ["Fe", "4c", 0.1399, 0.25, 0.5617], ["As", "4c", 0.2606, 0.25, 0.8847]], "relaxed_in": "r²SCAN", "starting_structure": "a calculated one from the Alexandria database"}, "values": {"is_altermagnet": false, "largest_spin_moment_within_a_sphere_μB": 1.69, "best_other_order_less_best_altermagnet_meV_per_magnetic_atom": -9.1}, "ground_state": {"method": "r²SCAN", "program": "dft", "energy_above_hull_meV_per_atom": 197, "magnetic_order": "antiferromagnetic"}, "notes_on_the_results": {"notes": ["It isn't an altermagnet, since an inversion takes one spin's atoms to the other's, which makes the two spins' bands the same at every k-point. Of the orders that were searched, the best altermagnet lies 9.1 meV per Fe higher."]}}